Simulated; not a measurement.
{"formula": "YFeO3", "space_group": "P6_3/mmc", "property": "effective masses", "method": {"name": "r²SCAN+U without spin–orbit coupling or phonons, as the bare bands' conductivity masses, averaged over each edge's carriers at 300 K", "program": "The DFT code and BoltzTraP2 26.3.1"}, "notes": ["A carrier's mass is the harmonic mean over directions.", "The distance to the next band is the least at one k-point, among the states within 0.1 eV of the edge.", "The masses are averaged over magnetic domains.", "The moments are held in their order, which a real crystal may have lost at 300 K. Another order, even of nearly the same energy, can halve or double a heavy mass.", "Values are capped at 50 mₑ. A heavier mass is only rough, and the interpolation's noise can make it far too light.", "These masses can depend strongly on the U, and with the same U two codes differed by a quarter in one of our tests. Real carriers in such a crystal may hop as small polarons, which are left out.", "The remaining notes are on the crystal's structure and ground state.", "In our tests on oxides, the gap in r²SCAN with a U missed measured ones by 0.5 eV on average, and was about as often too wide as too narrow.", "r²SCAN+U can choose the wrong magnetic order, or give one to a crystal that really has none."], "caution": "Some of these results are doubtful; see the notes after them.", "structure": {"cell": {"a": 3.526, "c": 11.719}, "sites": [["Y", "2a", 0, 0, 0], ["Fe", "2c", "1/3", "2/3", 0.25], ["O", "2b", 0, 0, 0.25], ["O", "4f", "1/3", "2/3", 0.0856]], "relaxed_in": "r²SCAN+U (U = 2.5 eV on Fe)", "starting_structure": "a calculated one from the Materials Cloud three-dimensional crystals database, as copied in the data set Massive Atomic Diversity"}, "values": {"electron_mass_mₑ": 5.7, "electron_masses_by_direction_mₑ": {"in the ab plane": 3.8, "along c": "over 50"}, "electron_density_of_states_mass_mₑ": 15, "effective_density_of_conduction_states_at_300_K_per_cm3": 1.4e+21, "distance_to_the_next_conduction_band_of_its_spin_eV": 0.0, "hole_mass_mₑ": 4.4, "hole_masses_by_direction_mₑ": {"in the ab plane": 4.7, "along c": 4.0}, "hole_density_of_states_mass_mₑ": 13, "effective_density_of_valence_states_at_300_K_per_cm3": 1.1e+21, "distance_to_the_next_valence_band_of_its_spin_eV": 0.0}, "ground_state": {"method": "r²SCAN+U", "program": "dft", "energy_above_hull_meV_per_atom": 43, "magnetic_order": "antiferromagnetic"}, "notes_on_the_results": {"notes": ["Electrons: 3.82 mₑ in the ab plane and 410 along c, with a harmonic mean of 5.71. Their density-of-states mass, with all bands and valleys, is 14.8 mₑ. At the edge's own wavevector, the next band of its spin lies 0.01 eV higher. Among the states within 0.1 eV of the edge, that vertical distance falls to zero.", "The magnetic cell is twice as large as the crystal's primitive cell. That folds the bands, so the next band can be the same one, brought from another wavevector.", "The remaining notes are on the crystal's structure and ground state.", "The crystal lies 43 meV per atom above another structure of this formula, a measured one (COD 2101386) in space group Pnma.", "A non-collinear magnetic order, of which none was calculated, is likely to be lower.", "In its magnetic order, a distortion shifts atoms by up to 0.03 Å, which is averaged out in the structure that is given."], "on_the_method": {"known_error": "We have no test on magnets or on bands as narrow as its electrons' and holes', whose masses depend strongly on the functional and the U, and whose real carriers often hop as small polarons."}}, "run_times": {"this_property": ["r²SCAN+U single point with band energies, 7 runs (20 atoms, 162 k-points, spin-polarised): from 13 s (bands at 2 k-points) to 93 s (bands at 320 k-points) on 16 vCPUs (AMD EPYC), summing to 4.9 min.", "BoltzTraP2, band interpolation and Boltzmann transport (20 atoms, 12 bands, 738 irreducible k-points): 24 s on 4 vCPUs (AMD EPYC).", "Together these used 79 vCPU-minutes."]}}